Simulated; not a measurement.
{"film": "amorphous In–Zn oxide (In:Zn = 1:1)", "defect": "an oxygen vacancy", "series": "Oxygen vacancies in amorphous In–Zn oxide (In:Zn = 1:1), from site to site", "method": "Plane-wave PAW DFT in our DFT code, at the one k-point (¼, ¼, ¼) and at the film's own fixed lattice. r²SCAN found the structures, with the middle of a smooth cutoff at 330 eV in the searches and then at 540 eV. HSE06, DD-PBE0 and HISS are single points at those structures, at 510 eV. DD-PBE0 has 1/ε∞ = 0.248 of exact exchange, by the film's calculated ε∞, and HISS is a double range-separated hybrid. An even number of electrons was relaxed without spin, and then tested for a lower magnetic state in r²SCAN, but in the hybrids only at saddles with a narrow gap. \"HSE06, relaxed\" is no single point, but has each structure converged again in HSE06. At each charge DFT relaxed starting structures about the site, and for a full shell that stayed there a learned potential proposed more. The lowest form at the site was taken, which needn't be the lowest in the cell. Where hops were searched, it then settled, step by step, into any lower minimum that it reaches with its electrons kept, either over less than 0.2 eV or, if that minimum is no hop away, by a way no higher than its lowest hop. Values are for the settled form unless they say otherwise. A vacancy lies at that O site of the perfect film which is left over when all O are matched to those by the least movement, so it can move while trapped electrons stay on some of the same metals. An ionised one often settles at another site, and its main level then includes that move. Annealing, which wasn't done, would let an ionised one find lower sites and the glass close up further about it, and so raise its levels. A formation energy has the Fermi level at the conduction edge, counts O from ½O₂ and H from ½H₂ at rest, and has Kumagai and Oba's correction for a charge's images. A level (q/q′) is the Fermi level at which those charges tie. Levels are counted from the same method's conduction edge in the perfect cell, with its atoms at rest, so a negative one is in the gap and a positive one in the band. That edge is at Γ, from a 2×2×2 mesh. Electrons that spread over more than a quarter of the atoms are the band's, and give no value. Atoms' shares and charges, lengths and harmonic wavenumbers are r²SCAN's. A free energy adds the ideal gas and three modes for each atom that comes or goes, and no other change in the film's vibrations or edges. To see whether the glass itself had relaxed, each full shell's form was undone, with any missing O put back in the best of up to 25 holes. A form one hop away wasn't, and may include such a gain. It's the end of one of the lowest few hops, and others may end lower. In, Ga and Zn count as bonded to O within 2.65, 2.35 and 2.5 Å, and to H within 2.45, 2.2 and 2.25. A bond to O is broken or made if it passes that by 0.15 Å on both sides. Coordinates are in Å from the O, the vacant site, the H or the middle of two H.", "film's_making": "The film is modelled by 7 cubic, periodic and stoichiometric cells of 162 atoms, with no surface and no hydrogen of their own. A learned potential cooled each from a melt, at 10 K/ps from 1,900 to 700 K, at no pressure. 5 more of this film's cells were dropped for beginning to crystallise. r²SCAN relaxed the cells to zero pressure, though a cube keeps a shear stress of about 1 GPa, and aged them: it put a vacancy (neutral, and +2) or a proton at each O, or a hydride beside each metal atom, relaxed, undid that and relaxed again, and kept any form that was over 0.04 eV lower with no O–O or metal–metal bond. A wider search can still find lower ones. A sputtered or ALD film isn't made so, and its structure may differ.", "known_errors": "At 34 sites r²SCAN's search was repeated with twice the effort and another seed. Of their 60 forms, 49 kept their energy within 0.05 eV. Seven came out lower, by up to 0.4 eV (about 30% of r²SCAN's gap), and four higher, by up to 0.75. Forms in five compositions were relaxed again in cells eight times as large, in r²SCAN at the lower cutoff and with no new search. Some bare vacancies then gave their electrons to the band, and fell by 0.4 to 1.5 eV (30% of r²SCAN's gap or more), so the small cell can hold forms that a film wouldn't. They were all three neutral ones whose filled level lay within 0.3 eV of the conduction edge, three of 13 from there to 0.7, and seven of nine at +1 within 0.6, but none of 13 deeper forms. With electrons kept at the defect, 39 levels moved by 0.05 eV (root mean square; 4% of that gap), and 81 formation energies by 0.06, but 20 others, in which more than five atoms move over 0.5 Å, by 0.18 (15%). At the same structures, 16 r²SCAN levels differed in VASP by 0.04 eV, and 40 formation energies by 0.07 (root mean squares; 3 and 5% of the gap). From each method's conduction edge, 29 levels lay on average 0.57 eV higher in r²SCAN than in the RPA with G₀W₀'s edge, and 0.40 higher in HSE06 (19 and 14% of G₀W₀'s gap). DD-PBE0's and HISS's differed from the RPA's by 2 and 5% of it (root mean squares), though their gaps are 17% wider. Where the ionised vacancy barely stays at its site, how far it settles depends on the search. ", "lab_check": "We found no measured thermodynamic level or formation energy of this defect in an amorphous film, so those and their trends with composition are unchecked. In crystalline ZnO, each method makes the vacancy deep, with no stable +1 charge, as is observed. Its filled level's depth there was 32% (1.0 eV) less than its absorption peak's energy in HSE06, which misses our bar of 0.8 eV, and 9 to 11% less in DD-PBE0 and HISS. With no bar set, 53 neutral vacancies' filled levels in amorphous InGaZnO₄ were compared with the mean optical depths of states in two sorts of transistor, which were put down to vacancies only by comparison with DFT. On average HSE06's were 17 and 31% too shallow, DD-PBE0's 36 and 13% too deep, and HISS's within 15%. HSE06's gap of amorphous InGaZnO₄ is 21% under measured ones, and DD-PBE0's and HISS's are 8 to 9% over.", "cell": {"atoms": "In36 Zn36 O90", "side_Å": 12.68, "film's_density_g/cm³": 6.32}, "site": "cell 3, site 90 (InZn3), an O that was chosen at random, apart from its cell's others", "that_O_in_the_perfect_film": {"its_metals_(and_how_many_O_each_has)": "Zn at 1.98 Å (4 O), Zn at 2.00 Å (4 O), In at 2.14 Å (6 O), Zn at 2.16 Å (4 O)", "Bader_charge_e": -1.27, "electron's_potential_energy_over_the_mean_at_O_eV": 0.15, "atoms_within_3.5_Å_xyz": "O 0.00 0.00 0.00; Zn -1.11 0.80 1.42; Zn -1.37 -0.99 -1.07; In 2.01 -0.71 0.20; Zn -0.08 2.05 -0.67; O 0.05 2.41 1.32; O -1.59 0.54 -2.25; O 2.07 0.05 -2.00; O -2.93 0.77 0.64; O 2.82 1.30 0.58; O -0.33 -2.01 -2.49; O 1.86 -1.34 2.30; O -0.32 -3.22 0.66; In 0.25 0.14 -3.33; O -0.93 0.46 3.31; O -2.87 -1.93 -0.30"}, "cell's_gap_eV": {"r²SCAN": 0.83, "HSE06": 1.87, "DD-PBE0": 2.53, "HISS": 2.76, "HSE06, relaxed": 1.94}, "calculated_static_permittivity_in_the_correction": 14.6, "charges": [{"charge": "+2", "starting_structures": "29, of which 19 went to another place or bonding", "has_settled_at_another_O_site": {"its_metals_(and_how_many_O_each_has)": "In at 2.11 Å (5 O), In at 2.21 Å (5 O), In at 2.28 Å (6 O), In at 2.32 Å (5 O)", "Bader_charge_e": -1.3, "electron's_potential_energy_over_the_mean_at_O_eV": 0.14}, "from_the_chosen_site_Å": 3.31, "film's_change": {"furthest_move": "O by 3.33 Å", "move_over_0.5_Å": "8 O, 4 Zn and 1 In", "bonds_broken": "7 In–O and 5 Zn–O", "bonds_made": "4 In–O and 7 Zn–O"}, "atoms_within_3.5_Å_xyz": "O -0.34 -0.19 1.55; O -0.92 -1.27 -1.14; In -2.03 0.08 0.44; O 2.03 0.39 -1.04; In -0.22 -2.24 0.57; In 0.56 -0.42 -2.35; In 1.58 0.06 2.20; O 1.82 -1.82 0.91; Zn -1.04 2.31 -1.76; O -2.56 1.34 -1.09; O -2.51 -1.85 1.16; O 0.29 3.25 -0.67; In 2.29 2.45 -0.51; O 2.26 1.95 1.65; O -0.05 1.32 -3.21", "formation_energy_eV": {"r²SCAN": 1.21, "HSE06": 1.17, "DD-PBE0": 1.77, "HISS": 1.99, "HSE06, relaxed": 1.26}, "of_which_the_images'_correction_in_r²SCAN_eV": 0.25, "formation_energy_at_the_chosen_site,_before_it_settles_eV": {"r²SCAN": 1.8, "HSE06": 1.92, "DD-PBE0": 2.52, "HISS": 2.98, "HSE06, relaxed": 1.98}}, {"charge": "+1", "starting_structures": "4, of which 4 gave electrons to the conduction band", "no_form": "r²SCAN found none here, and the hybrids weren't tried."}, {"charge": "0", "starting_structures": "35, of which 21 gave electrons to the conduction band", "trapped_electrons": {"of_the_highest_filled_level": "In with 4 O has 23% (and gains 0.77 e), Zn with 3 O has 13% (and gains 0.28 e)", "closest_of_those_metals": "In–Zn at 2.82 Å, against 3.68 in the perfect film"}, "film's_change": {"furthest_move": "O by 0.89 Å", "move_over_0.5_Å": "3 O and 3 In", "bonds_broken": "4 In–O and 1 Zn–O", "bonds_made": "2 In–O and 2 Zn–O"}, "atoms_within_3.5_Å_xyz": "In 1.35 -0.57 0.20; Zn -0.98 0.67 1.22; O -1.13 0.64 -1.88; Zn -0.29 2.20 -0.91; Zn -1.63 -1.16 -1.41; O 0.06 2.35 1.08; O 2.01 0.11 -2.02; O -2.88 0.78 0.56; O 2.82 1.13 0.52; O -0.25 -2.04 -2.54; O -0.31 -3.21 0.69; O 2.19 -2.38 -0.73; O -0.92 0.47 3.17; O 1.95 -1.40 2.32; In 0.32 0.22 -3.38", "trapped_electrons'_Kohn–Sham_level_eV": {"r²SCAN": -0.3, "HSE06": -0.8, "DD-PBE0": -1.43, "HISS": -1.25, "HSE06, relaxed": -0.91}, "formation_energy_eV": {"r²SCAN": 3.39, "HSE06": 3.07, "DD-PBE0": 3.09, "HISS": 3.48, "HSE06, relaxed": 3.08}}], "level_(+2/0)_from_the_conduction_edge_eV": {"r²SCAN": 1.09, "HSE06": 0.95, "DD-PBE0": 0.66, "HISS": 0.74, "HSE06, relaxed": 0.91}, "stable_charge_at_the_conduction_edge,_before_any_hop": {"r²SCAN": "+2", "HSE06": "+2", "DD-PBE0": "+2", "HISS": "+2", "HSE06, relaxed": "+2"}, "those_methods_agree_on_it": true, "levels_with_every_charge_at_the_chosen_site_eV": {"(+2/0)": {"r²SCAN": 0.8, "HSE06": 0.57, "DD-PBE0": 0.28, "HISS": 0.25, "HSE06, relaxed": 0.55}}, "notes": ["At charge +2, it settled further once its search was pooled with another in this cell.", "At charge +2, the film doesn't go back once the defect is undone, but in r²SCAN stays 0.21 eV over where it began.", "At charge 0, r²SCAN's search found a way under 0.2 eV high on which it gives electrons to the conduction band."], "note_on_the_runs": "A run of rough relaxations has up to four, with the time of all and the steps of the longest.", "run_times": ["rough r²SCAN relaxations of a search, in our DFT code, 49 runs (161 to 162 atoms): 54 to 662 s each on 8 vCPUs (AMD EPYC, Intel Xeon).", "relaxations with a learned potential, and not DFT, 2 runs (161 atoms): 7 to 8 s each on one shared H100.", "rough r²SCAN relaxations of a search, in our DFT code, 8 runs (161 to 162 atoms): 440 to 2,470 s each on 4 vCPUs (AMD EPYC 9755, Intel Xeon).", "r²SCAN relaxation and single point, in our DFT code, 6 runs (161 to 162 atoms): 147 to 310 s each on 8 vCPUs (AMD EPYC, AMD EPYC 9755).", "single points in HSE06, DD-PBE0, HISS, with the search for lower states, in our DFT code (161 atoms): 44 s on one H100.", "HSE06 relaxation and single point, in our DFT code (161 atoms): 33 s on one H100.", "single points in HSE06, DD-PBE0, HISS, with the search for lower states, in our DFT code, 3 runs (161 to 162 atoms): 35 to 51 s each on one H200.", "HSE06 relaxation and single point, in our DFT code, 3 runs (161 to 162 atoms): 19 s each on one H200.", "the molecule O₂ in each method, in our DFT code (2 atoms): 44 s on one H200.", "r²SCAN force constants by finite differences, in our DFT code (162 atoms): 260 s on 8 vCPUs (AMD EPYC).", "single points in r²SCAN, HSE06, DD-PBE0, HISS, with the search for lower states, in our DFT code (162 atoms): 109 s on one H200.", "single points in HSE06, with the search for lower states, in our DFT code (162 atoms): 41 s on one H200."]}